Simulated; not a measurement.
{"formula": "Li4MnSi2S7", "space_group": "Cc", "property": "band gap", "method": {"name": "HSE06, without phonons or spin–orbit coupling", "program": "dft"}, "notes": ["Whether the gap is direct is judged in the zone of the magnetic cell, which is twice as large as the crystal's primitive cell and folds its bands.", "Excitations within a partly filled d shell can absorb light far below this gap.", "The remaining notes are on the crystal's structure and ground state.", "r²SCAN can choose the wrong magnetic order, or give one to a crystal that really has none."], "values": {"band_gap_eV": 4.17, "gap_type": "indirect, but nearly direct", "least_direct_gap_eV": 4.19}, "structure": {"cell": {"a": 16.667, "b": 6.625, "c": 10.089, "beta": 94.86}, "sites": [["Li", "4a", 0, 0.1421, 0], ["Li", "4a", 0.0665, 0.3259, 0.3437], ["Li", "4a", 0.207, 0.3158, 0.0629], ["Li", "4a", 0.2767, 0.1679, 0.4267], ["Mn", "4a", 0.4263, 0.1784, 0.1496], ["Si", "4a", 0.1373, 0.1687, 0.7236], ["Si", "4a", 0.3485, 0.3243, 0.7869], ["S", "4a", 0.0459, 0.1962, 0.5627], ["S", "4a", 0.1016, 0.3269, 0.8881], ["S", "4a", 0.1701, 0.1334, 0.2542], ["S", "4a", 0.2411, 0.3267, 0.6436], ["S", "4a", 0.3224, 0.1765, 0.9637], ["S", "4a", 0.3808, 0.3725, 0.3326], ["S", "4a", 0.4425, 0.1813, 0.6934]], "relaxed_in": "r²SCAN", "starting_structure": "a guess, made by putting other elements into another crystal's structure, and relaxing or resizing it with learned potentials"}, "ground_state": {"method": "r²SCAN", "program": "dft", "energy_above_hull_meV_per_atom": 0, "band_gap_eV": 3.01, "magnetic_order": "antiferromagnetic"}, "notes_on_the_results": {"on_the_method": {"known_error": "We have no test on such salts of divalent manganese, and in our tests on ten ionic halides without moments, to which it gave 4 to 6 eV, HSE06 was 1.1 to 2.6 eV narrower than the measured band gap."}}, "run_times": {"this_property": ["HSE06 single point with band energies (56 atoms, 4 k-points, bands at 9 k-points, spin-polarised): 3.1 min on 32 vCPUs (Intel Xeon)."]}}